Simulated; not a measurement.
{"formula": "Li2O", "space_group": "Fm-3m", "property": "the elastic constants, and the bulk, shear and Young's moduli, in a hybrid", "method": {"name": "small strains in a hybrid, starting from the crystal as relaxed in r²SCAN0", "program": "dft", "run_in": "r²SCAN0", "as_run": ["The DFT code strained the relaxed crystal in r²SCAN0. Its stresses are corrected for a coarse k-mesh by runs of r²SCAN."], "in_general": "The crystal is strained slightly along each independent direction, in the hybrid that relaxed it and its own magnetic order. Each cell's atoms are relaxed on a coarse k-mesh, and r²SCAN's change of stress on a fine one corrects for that, except in a magnetic or correlated insulator, or where a strain nearly closes r²SCAN's gap. The moduli are Hill's means at 0 K. The DFT code relaxes the crystal and each strained cell's atoms, and gives the stresses. Our own scripts combine them and fit the constants."}, "notes": ["The DFT code strained the relaxed crystal in r²SCAN0. Its stresses are corrected for a coarse k-mesh by runs of r²SCAN."], "values": {"bulk_modulus_in_GPa": 93, "shear_modulus_in_GPa": 80, "Young's_modulus_in_GPa": 187}, "structure": {"cell": {"a": 4.537}, "sites": [["Li", "8c", 0.25, 0.25, 0.25], ["O", "4a", 0, 0, 0]], "relaxed_in": "r²SCAN0", "starting_structure": "a measured one from the Crystallography Open Database"}, "notes_on_the_results": {"notes": ["Elastic constants in GPa (atoms relaxed under strains of about 1%): C₁₁ = 230, C₁₂ = 24.7, C₄₄ = 68.1.", "A polycrystal, by Hill's mean: bulk modulus 93.2 GPa, shear modulus 80.3 GPa, Young's modulus 187 GPa, Poisson's ratio 0.17.", "Held at the hybrid's lattice and not its own, and with its atoms relaxed, r²SCAN gives a bulk modulus of 95.4 GPa and a shear modulus of 80.0 GPa."]}, "run_times": {"this_calculation": ["r²SCAN relaxation in a fixed cell for the elastic constants, 3 runs (3 atoms, 9×9×9 k-mesh): from 1 s (1 step) to 4 s (3 steps) on 4 vCPUs (AMD EPYC), summing to 8 s.", "r²SCAN0 relaxation in a fixed cell for the elastic constants, 2 runs (3 atoms, 5×5×5 k-mesh, 3 steps): 5 to 6 s each on 16 vCPUs.", "r²SCAN single point for the elastic constants, 4 runs (3 atoms): from 1 s (5×5×5 k-mesh) to 2 s (9×9×9 k-mesh) on 4 vCPUs (AMD EPYC), summing to 5 s.", "Together these used 3.8 vCPU-minutes."]}}